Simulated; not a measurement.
{"formula": "Ba6AgAu2N", "space_group": "R3", "property": "relaxed structure and formation energy", "method": {"name": "r²SCAN", "program": "dft", "known_error": "On alloys and other crystals with few anions or none in our tests, it missed measured formation enthalpies by 0.05 eV per atom and volumes by 1.5% on average. Its competing phases and elements may have used any of our builds. Put on one zero, their energies agreed within 0.13 meV per atom in nine of ten, but about one magnetic run in fifty ended in another state."}, "notes": ["The values with spin–orbit coupling rest on a further run, with no atom moved. All the others leave it out.", "The hull is built from a list of measured and predicted phases of these elements, in the same method. Most of those were relaxed by a learned potential and then loosely by DFT, which in a few left the potential's cell as it was.", "In our tests the cohesive energies of 22 transition metals missed by 0.4 eV per atom on average, and a compound carries its elements' errors in proportion.", "The states at the Fermi level are averaged over about 0.1 eV.", "A label such as Ba1 counts that element's sites, in the structure's order.", "The formation energy is relative to bcc Ba, fcc Ag, fcc Au and N₂ molecules.", "Our list of phases has no other structure of this formula, so none was compared."], "structure": {"cell": {"a": 7.893, "c": 22.071}, "sites": [["Ba", "9b", 0.0074, 0.7174, 0], ["Ba", "9b", 0.0492, 0.3717, 0.5154], ["Ag", "3a", 0, 0, 0.4241], ["Au", "3a", 0, 0, 0.1102], ["Au", "3a", 0, 0, 0.5942], ["N", "3a", 0, 0, 0.9204]], "relaxed_in": "r²SCAN", "before_relaxation": {"source": "a calculated one from the Alexandria database", "space_group": "R3", "cell": {"a": 7.999, "c": 22.241}, "sites": [["Ba", "9b", 0.0067, 0.7159, 0], ["Ba", "9b", 0.0481, 0.3703, 0.515], ["Ag", "3a", 0, 0, 0.4232], ["Au", "3a", 0, 0, 0.11], ["Au", "3a", 0, 0, 0.5943], ["N", "3a", 0, 0, 0.9197]]}}, "values": {"formation_energy_eV_per_atom": -0.471, "energy_above_hull_meV_per_atom": 88, "cohesive_energy_eV_per_atom": 3.14, "band_gap_eV": 0.0, "states_at_fermi_level_per_eV_per_atom": 0.73, "unenhanced_sommerfeld_coefficient_mJ_per_K2_per_mol_of_atoms": 1.73, "density_g_per_cm3": 5.6, "volume_Å3_per_atom": 39.7, "magnetic_order": "none", "formation_energy_with_spin_orbit_eV_per_atom": -0.469, "band_gap_with_spin_orbit_eV": 0.0, "states_at_fermi_level_with_spin_orbit_per_eV_per_atom": 0.72, "dimensions_of_bonding": 3, "is_polar": true, "nearest_neighbours_Å": {"Ba–N": 2.78, "Ba–Au": 3.26, "Ba–Ag": 3.42}, "neighbours": {"Ba1": "1 N at 2.86 Å, 2 Au at 3.29 and 3.32 Å and 1 Ag at 3.44 Å", "Ba2": "1 N at 2.78 Å, 2 Au at 3.26 and 3.29 Å and 1 Ag at 3.42 Å", "Ag": "6 Ba (3 at 3.42 and 3 at 3.44 Å)", "Au1": "6 Ba (3 at 3.29 and 3 at 3.32 Å) [octahedron, angles 72 to 99°]", "Au2": "6 Ba (3 at 3.26 and 3 at 3.29 Å)", "N": "6 Ba (3 at 2.78 and 3 at 2.86 Å) [NBa₆ octahedron]"}, "shortest_distances_of_other_pairs_Å": {"Ag–Au": 3.75, "Ba–Ba": 3.92}, "lowest_mixture_of_other_formulas": [{"formula": "Ba3Au2", "space_group": "R-3", "share_of_atoms": 0.5, "formation_energy_eV_per_atom": -0.657, "structure_is_from": "the Materials Project"}, {"formula": "Ba2N", "space_group": "R-3m", "share_of_atoms": 0.3, "formation_energy_eV_per_atom": -0.59, "structure_is_from": "the Materials Project"}, {"formula": "BaAg", "space_group": "Pnma", "share_of_atoms": 0.2, "formation_energy_eV_per_atom": -0.267, "structure_is_from": "the Materials Project"}], "energy_above_that_mixture_meV_per_atom": 88}, "notes_on_the_results": {"notes": ["DFT reaches this structure both by itself and after a learned potential has taken the relaxation's first steps. No distortion of lower symmetry was looked for, except any that an order of spins or orbitals brings, so the crystal may be unstable against one.", "No lower state came from starting with parallel spins."]}, "run_times": {"relaxation_and_ground_state": ["The learned potential PET-MAD, first guess at the structure, which DFT may not use (10 atoms): 10 s on 4 vCPUs (AMD EPYC).", "r²SCAN single point, 3 runs (10 atoms): from 18 s (98 k-points, light settings) to 52 s (25 k-points, spin-polarised) on 4 vCPUs (AMD EPYC), summing to 1.7 min.", "r²SCAN single point, 2 runs (10 atoms, 98 k-points, spin-polarised, light settings): 18 to 20 s each on 16 vCPUs (AMD EPYC).", "r²SCAN relaxation, 4 runs (10 atoms): from 21 s (245 k-points, 5 steps) to 29 s (50 k-points, spin-polarised, 4 steps) on 16 vCPUs (AMD EPYC), summing to 1.8 min.", "r²SCAN single point with band energies (10 atoms, 5×5×5 k-mesh, bands at 112 k-points): 21 s on 16 vCPUs (AMD EPYC).", "r²SCAN single point with density of states (10 atoms, 4×4×4 k-mesh, 8×8×8 k-mesh for the density of states): 17 s on 16 vCPUs (AMD EPYC).", "r²SCAN+SOC single point with density of states (10 atoms, 4×4×4 k-mesh, 8×8×8 k-mesh for the density of states): 59 s on 16 vCPUs (AMD EPYC).", "Together these used 71 vCPU-minutes."]}}